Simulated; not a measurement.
{"formula": "Ba6Zn2In", "space_group": "Immm", "property": "Bader charges", "method": {"name": "r²SCAN, with Bader's analysis of the density", "program": "our DFT code", "known_error": "In our tests on over 100 crystals, our DFT code's and VASP's mean charges of an element differed by 0.01 e in the median, and by about 0.3 e at most, in perchlorates, where our DFT code's match a calculation with all the electrons."}, "notes": ["Sites are numbered by element in the order of the structure's list, and are given only where an element's atoms differ by 0.05 e or more.", "A Bader charge is not an oxidation state: in a salt it's usually smaller, and in an alloy it also counts how the atoms share the space.", "Our own script averages the atoms' charges, and gives any maximum of the density on a bond between two like atoms of a non-metal or metalloid to those atoms.", "Electrons between the atoms, as in an electride, count as an atom's unless the density has a maximum there.", "The remaining notes are on the crystal's structure and ground state.", "r²SCAN can give a metal moments that are too large, or that the real one lacks, and can choose the wrong order."], "caution": "The crystal's structure or ground state is in some doubt; see the notes after the results.", "structure": {"cell": {"a": 11.247, "b": 11.9, "c": 12.038}, "sites": [["Ba", "8l", 0, 0.3187, 0.2486], ["Ba", "8m", 0.1878, 0, 0.165], ["Ba", "8n", 0.2718, 0.3264, 0], ["Zn", "4g", 0, 0.1694, 0], ["Zn", "4i", 0, 0, 0.3958], ["In", "2b", 0, 0.5, 0.5], ["In", "2d", 0.5, 0, 0.5]], "relaxed_in": "r²SCAN", "starting_structure": "a calculated one from the Alexandria database"}, "values": {"mean_charges_e": {"Ba": 0.86, "Zn": -1.32, "In": -2.1}, "charges_of_unlike_sites_e": {"Ba1": 0.82, "Ba2": 0.85, "Ba3": 0.9, "Zn1": -1.36, "Zn2": -1.28, "In1": -2.17, "In2": -2.02}, "mean_basin_volumes_Å3": {"Ba": 40.1, "Zn": 42.4, "In": 67.4}, "electrons_outside_the_atoms_per_formula_unit": 0.4}, "ground_state": {"method": "r²SCAN", "program": "our DFT code", "energy_above_hull_meV_per_atom": 33, "magnetic_order": "ferromagnetic"}, "notes_on_the_results": {"notes": ["The density has maxima away from the nuclei, whose 0.40 electrons per formula unit belong to no atom.", "The basins leave out 2% of the cell, where the density is under 0.001 electrons per bohr³ or belongs to no atom.", "The remaining notes are on the crystal's structure and ground state.", "A distortion to a lower symmetry shifts atoms by up to 0.03 Å, which is averaged out in the structure that is given."]}, "run_times": {"this_property": ["Our DFT code, r²SCAN single point with Bader charges, with its SCF unconverged (36 atoms, 63 k-points, spin-polarised): 12 min on 16 vCPUs (AMD EPYC).", "Our DFT code, r²SCAN single point with Bader charges (36 atoms, 63 k-points, spin-polarised): 36 min on 32 vCPUs (Intel Xeon).", "Together these used 22 vCPU-hours."]}}